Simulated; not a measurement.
{"formula": "As2Se3", "space_group": "R-3m", "property": "large polarons", "method": {"name": "r²SCAN+rVV10, by Fröhlich's model and Feynman's solution of it, from the band masses, the Born charges and the vibrations at Γ, with the response to a field in r²SCAN", "program": "dft", "known_error": "In our tests on six simple semiconductors and halides, the electrons' coupling lay within 20% of the value that follows from measurements in five (listed by Devreese, arXiv:cond-mat/0004497) and was half of it in CuCl (whose measured phonon we took from memory), and holes, edges of d or f bands and compounds of Pb, Bi or Po weren't tested."}, "notes": ["Spin–orbit coupling is left out. Where an edge is made of the levels of As or Se, other than s levels, it can change that carrier's mass severalfold, and the other values change with the mass.", "Masses are in electron masses, at the polar phonons' energy from each band edge, and α is the Fröhlich coupling. The model leaves out short-range forces, which can trap a carrier whatever its α.", "Here k is in the reciprocal vectors of the cell that is given."], "caution": "Some of these results are doubtful; see the notes after them.", "structure": {"cell": {"a": 3.772, "c": 28.113}, "sites": [["As", "6c", 0, 0, 0.3956], ["Se", "3a", 0, 0, 0], ["Se", "6c", 0, 0, 0.2193]], "relaxed_in": "r²SCAN+rVV10", "starting_structure": "a calculated one from the Open Quantum Materials Database"}, "values": {"electron_frohlich_coupling": 0.406, "electron_polaron_binding_meV": 7.7, "electron_polaron_mass_m_e": 0.15, "hole_frohlich_coupling": null, "hole_polaron_binding_meV": null, "hole_polaron_mass_m_e": null, "mean_longitudinal_polar_phonon_meV": 20}, "ground_state": {"method": "r²SCAN+rVV10", "program": "dft", "energy_above_hull_meV_per_atom": 36, "magnetic_order": "none"}, "notes_on_the_results": {"notes": ["ε∞ is 27.82 and ε₀ is too large to be sure of, and 1/ε∞ − 1/ε₀, as a mean over directions, is 0.0366. The longitudinal polar modes that screen most lie between 13 and 25 meV.", "Electrons, at Γ: the conductivity mass is 0.14, and α uses ⟨√m⟩² = 0.15. Summed over the polar modes, α is 0.41, and with a mean phonon of 19 meV the length √(ħ/2mω) is 36.5 Å. The polaron is bound by 7.7 meV, and its mass is 0.15. By direction and band, the masses run from about 0.10 to 0.44 or more, so one mass stands for them only roughly. Another valley at a point near k = (0, 0.09, 1.06), 0.08 eV further from the gap, is left out.", "Holes, at a point near k = (0.17, 0, 1.49): the conductivity mass is 0.29, and α uses ⟨√m⟩² = 0.36. Summed over the polar modes, α is 0.57, and with a mean phonon of 20 meV the length √(ħ/2mω) is 23.0 Å. The polaron is bound by 11.7 meV, and its mass is 0.33. With the band's anisotropy, the coupling is taken to add to the polaron's mass as α = 0.75 would in a round band. By direction and band, the masses run from about 0.16 to 1.7 or more, so one mass stands for them only roughly. None of these numbers for the holes counts as a value, since in r²SCAN+rVV10 another valley at Γ, or a flat stretch of the band, lies within 0.05 eV of their edge, and the model leaves that out.", "With so narrow a calculated gap, ε∞ and a light band's mass can be far off, and the polarons' values with them.", "The remaining notes are on the crystal's structure and ground state.", "The crystal lies 36 meV per atom above another structure of this formula, a measured one (COD 9011471) in space group P2_1/c.", "At its size, the gap in r²SCAN+rVV10 is typically 20 to 40% too narrow, by our tests, and can be under half the real one."]}, "run_times": {"this_property": ["r²SCAN+rVV10 finite-difference Γ-point phonons with their ground state, 2 runs (5 atoms): 25 s (432 k-points) and 68 s (1,728 k-points) on 16 vCPUs (AMD EPYC).", "r²SCAN DFPT permittivity and Born charges with their ground state (5 atoms, 432 k-points, further k-points of its own for the field's response): 84 s on 16 vCPUs (Intel Xeon).", "r²SCAN+rVV10 single point with band energies, 5 runs (5 atoms, 242 k-points): from 5 s (bands at 1 k-point) to 16 s (bands at 197 k-points) on 4 vCPUs (AMD EPYC), summing to 42 s.", "Together these used 50 vCPU-minutes."]}}